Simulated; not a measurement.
{"material": "amorphous Al₉₂Zr₈ oxide", "nominal_atomic_percent": {"Al": 36.22, "O": 60.63, "Zr": 3.15}, "how_its_cells_were_made": "The learned potential PET-MAD-S 1.6 cooled 6 melts of about 100 atoms (starting temperature 3000 to 3300 K) at 67 to 72 K/ps, with its pressure corrected to DFT's, to 45% of their starting temperature, and then to 300 K in a few ps. VASP, in r²SCAN+rVV10 without spin, then relaxed each glass's atoms and volume at 0 K. Springs kept the hot anions from pairing. So fast a quench leaves more disorder than a real glass has, and the composition may really crystallise or unmix.", "cell": "Number 6 of 6. One cell's values scatter about the glass's.", "atoms_in_the_cell": {"Al": 36, "O": 62, "Zr": 4}, "structure": {"method": "A learned potential's quench, last relaxed in r²SCAN+rVV10 by our DFT code.", "cubic_cell_side_angstrom": 10.297, "positions_angstrom": {"Al": [[1.55, 9.22, 1.76], [6.88, 5.06, 5.53], [2.03, 3.8, 9.76], [6.89, 7.8, 4.05], [1.37, 4.47, 3.68], [4.16, 7.59, 2.79], [0.81, 6.06, 1.0], [8.35, 2.88, 1.18], [0.37, 1.61, 0.78], [6.61, 7.72, 7.24], [6.16, 2.16, 9.41], [4.09, 0.22, 0.31], [0.99, 1.48, 4.3], [7.42, 2.22, 7.05], [4.05, 5.91, 8.59], [8.92, 7.88, 1.05], [8.71, 5.39, 3.11], [9.62, 3.82, 5.86], [1.39, 9.24, 6.66], [3.63, 5.24, 1.36], [9.87, 4.1, 8.81], [3.1, 9.46, 4.6], [1.92, 3.81, 6.72], [4.03, 1.02, 7.61], [0.18, 1.54, 7.99], [2.16, 8.36, 9.58], [6.61, 9.16, 1.64], [7.04, 5.14, 8.5], [3.87, 8.5, 7.41], [5.72, 7.46, 10.28], [5.35, 0.83, 3.16], [2.6, 2.01, 2.25], [6.05, 3.42, 2.29], [8.89, 10.28, 2.63], [3.84, 5.93, 5.72], [6.01, 0.03, 5.93]], "O": [[3.18, 2.44, 6.83], [3.68, 7.64, 9.03], [2.56, 4.5, 5.04], [4.2, 1.12, 1.83], [5.81, 2.44, 3.74], [9.46, 7.86, 9.64], [3.05, 1.91, 3.98], [3.44, 4.79, 9.94], [6.92, 0.32, 2.63], [7.26, 6.04, 6.94], [0.69, 2.69, 5.72], [1.59, 7.58, 0.75], [0.85, 5.15, 9.78], [6.68, 8.56, 5.62], [4.73, 0.01, 4.63], [4.09, 6.6, 4.16], [6.62, 2.65, 0.74], [6.57, 3.46, 8.27], [1.09, 2.89, 3.04], [3.04, 5.22, 7.31], [5.1, 9.76, 7.31], [1.24, 8.01, 8.13], [7.76, 4.08, 2.38], [5.7, 5.86, 9.35], [9.19, 1.5, 1.78], [2.73, 10.03, 7.79], [9.55, 6.27, 1.81], [4.42, 6.79, 1.26], [1.97, 5.3, 2.15], [5.25, 9.24, 0.53], [0.14, 4.95, 7.04], [1.24, 3.04, 8.36], [4.45, 4.01, 2.2], [10.24, 0.07, 7.08], [0.1, 8.02, 5.93], [7.67, 0.66, 6.08], [5.2, 4.68, 5.56], [10.22, 0.71, 9.56], [4.55, 1.4, 9.31], [8.09, 9.61, 0.71], [6.65, 8.23, 8.92], [8.42, 8.42, 7.34], [9.63, 3.18, 0.05], [7.14, 7.43, 1.2], [7.31, 1.06, 8.67], [1.71, 0.04, 5.15], [4.86, 6.99, 6.99], [7.85, 3.62, 5.71], [1.38, 0.67, 2.17], [2.01, 2.52, 0.61], [2.9, 8.29, 5.94], [9.97, 4.83, 4.25], [5.66, 8.44, 3.02], [7.41, 6.09, 4.16], [2.52, 9.78, 0.23], [2.86, 8.79, 2.97], [8.67, 5.39, 8.94], [10.09, 9.01, 1.92], [9.16, 2.73, 7.62], [5.53, 1.76, 6.52], [8.32, 8.71, 3.63], [9.69, 0.59, 4.16]], "Zr": [[9.85, 6.98, 7.77], [9.01, 9.47, 5.48], [4.3, 2.88, 5.16], [8.45, 9.68, 9.05]]}}, "density": {"method": "The volume that VASP's r²SCAN+rVV10 gave after the learned potential's quench.", "known_error": "It was 4% from the measured density (root mean square) in 45 oxide glasses and dense films.", "g_per_cm3": 3.54}, "thermal_conductivity": {"method": "Calculated by the harmonic theory of Allen and Feldman, in r²SCAN+rVV10 without spin, by our plane-wave PAW DFT code. That relaxed the cell's atoms again at its volume, to 0.003 eV/Å, and found its force constants by perturbation theory, at 500 eV and Γ. They were interpolated to 4×4×4 wavevectors, with the long-ranged forces of the Born charges. A mode's diffusivity sums its couplings to the others by the heat flux, and we gave that sum's delta function a Gaussian's standard deviation of 1.5 meV, which is four spacings of the lower half of the modes. The modes have Bose–Einstein statistics, and the structure is frozen at every temperature. Anharmonicity, the long free paths of sound waves, any electrons' heat and a film's interfaces are left out.", "known_error": "It usually reads low, and it failed its check on films. For about 55 bulk oxide glasses at room temperature, it gave a median 0.8 of the measured value, and 0.65 to 1.1 for eight in ten. About a quarter of those were measured as diffusivities, which we multiplied by our own heat capacities. For 19 oxide and nitride films the median was 0.8 too, but that range was 0.5 to 1.6, and it predicted the changes between one laboratory's films no better than assuming none. In–Zn and In–Ga–Zn oxides read 0.45 to 0.75, and no oxide of Hf or Zr could be checked. Other temperatures are nearly unchecked, and the cold values can be much lower still, as Si₃N₄'s was at 100 K.", "at_300_k_w_per_m_k": 1.42, "along_x_y_and_z_at_300_k_w_per_m_k": [1.48, 1.32, 1.47], "by_temperature_w_per_m_k": {"100 K": 0.519, "150 K": 0.843, "200 K": 1.1, "250 K": 1.28, "300 K": 1.42, "400 K": 1.6, "500 K": 1.7, "600 K": 1.77}}, "dielectric_response": {"method": "Perturbation theory in r²SCAN+rVV10 by our DFT code, on a shifted 2×2×2 mesh, with the ions' part from the harmonic modes at Γ. One soft mode can dominate that part in a cell.", "known_error": "These weren't themselves checked against measurements. In 356 oxide cells both constants were a median 2% above those of a method in VASP, whose static constant erred by about 25% against measured oxides. That one was 1.6 to 1.8 times too high for five of nine films with much La or Zr, and only 0.4 to 0.6 of the four highest measured constants, those of Nb₂O₅, SrTa₂O₆, LaLuO₃ and a bismuth borate.", "electronic_dielectric_constant": 3.07, "static_dielectric_constant": 10.7, "mean_born_charges_e": {"Al": 2.83, "O": -1.94, "Zr": 4.59}}, "run_times": ["r²SCAN+rVV10 relaxation, perturbation theory with a field and Allen–Feldman sums in our DFT code (102 atoms): 385 s on 16 vCPUs (AMD EPYC)."]}